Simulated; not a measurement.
{"material": "amorphous SiO₂/largely crystalline HfO₂ with an oxide layer of 75% Ra and 25% Dy", "family": "dipole layers between amorphous silica and largely crystalline hafnia", "design": {"dopant": "Ra", "codopant": "Dy", "share": 25}, "added_cations_1e14_per_cm2": {"Dy": 1.81, "Ra": 5.44}, "method": "Learned potentials made this structure. NEP89 quenched the two films, and PET-MAD relaxed them, and then, with every mass set to 25 u, melted the middle of the stack at 5000 K, held it at 3200 K for 4.5 ps, cooled it to 1400 K in 9 ps and then to 100 K, and relaxed it. r²SCAN in our DFT code at 500 eV (PAW, Γ point, dipole correction) then relaxed it for up to 12 steps, towards 0.12 eV/Å. Atoms tagged 0 stayed where the potentials put them, and those tagged 2 moved as one body. The undoped stacks' and crystalline oxides' values were calculated beforehand in our DFT code, with the same PAW files. A threshold shift is the vacuum step of a blank, which is the same stack with a layer of HfO₂, less this stack's. The learned potential is poor for open 4f shells, so it melted Y in place of Dy, and only the DFT relaxation tells the two apart. There Dy is trivalent, with its 4f electrons held in the core, so their levels are left out of the gap.", "check_against_measurements": "This method missed its check: for six elements, differences between mean shifts were 0.32 V off, where 0.25 was allowed and predicting no change gives 0.44. That supports a large change's direction, and not its size. The other quantities are unchecked. Measured with Dy alone, in other stacks: about −0.25 V from a 1 nm cap, of which an unknown share reached the interface (Van Elshocht et al., Journal of Vacuum Science and Technology B 27, 209, 2009). No measured shift was compared for Ra.", "limits": "There is no silicon channel, gate metal or fixed charge, and the layer was put at the interface by hand. The potentials have no explicit long-range electrostatics. PET-MAD's energies favour large dipoles more than r²SCAN's do, so it probably exaggerates differences between layers. The slab's free faces can set its gap. The melt's height is fixed by an assumed volume for each oxide, which the added thickness mostly repeats.", "note": "This is one small glass. Its step scatters from glass to glass by 0.6 to 1.2 V, depending on the layer, so only the mean of many is a prediction. A state's shares are as our DFT code divides it among the atoms, and another division would give other shares.", "caution": "Some of these results are doubtful; see the notes after them.", "zero_of_the_shifts": "The blank only adds HfO₂ to HfO₂, which should shift nothing, yet its vacuum step lies 0.26 ± 0.05 V from that of the stack with no layer, for an unknown cause. So the zero of these shifts is unsure by about that much, and those from the blank were mostly more negative than the measured ones.", "threshold_shift_of_all_cells_V": {"mean": -1.025, "standard_error": 0.08, "cells": 124, "mean_from_the_stack_with_no_layer": -0.768}, "r2SCAN": {"vacuum_step_hafnia_less_silica_eV": -0.288, "slab_gap_eV": 3.628, "highest_filled_state_shares": {"O": 0.95, "Si": 0.03, "Hf": 0.0, "Ra": 0.02, "Dy": 0.0}, "lowest_empty_state_shares": {"O": 0.62, "Si": 0.29, "Hf": 0.0, "Ra": 0.08, "Dy": 0.01}, "threshold_shift_V": -1.33, "largest_force_left_eV_per_angstrom": 0.112, "dopants": {"Dy": {"effective_coordination_number": 5.9, "oxygen_bond_angstrom": 2.291, "share_of_its_oxygens_on_Si": 0.2, "share_of_its_oxygens_on_Hf": 0.7}, "Ra": {"effective_coordination_number": 5.69, "oxygen_bond_angstrom": 2.789, "share_of_its_oxygens_on_Si": 0.56, "share_of_its_oxygens_on_Hf": 0.52}}, "Si_O_Si_bridges": 43, "oxygens_on_one_Si": 10, "O_O_bonds": 0}, "structure_from_the_learned_potentials": {"cell_angstrom": [10.5, 10.5, 30.0], "elements": "O O O O O O Si Si O Si Si O Si Si O O O Si O O O O O Si O Si O O O O O O Si O O Si Si Si O Si O O O O Si O O O Si O O Si Si Si O Si O O O Si O Si O O O Si O O O Si O O O Hf O Hf O O Hf O O O O O Hf Hf O O O O O O Hf O Hf O O O O Hf O O O O O O Hf Hf Hf Hf O O Hf O O O Hf Hf O O O Hf O O O Hf Hf Hf O Hf O O O Hf Hf O O Hf O O O O O Hf Ra Dy Ra Ra O O Dy O O O O Ra O O Ra Ra O", "tags": "01001011010111000000111110000110010111011001010100001110001000111111111121122112221212221211211211112221111212112222212221212222212112111211211111111111111111111", "positions_angstrom": [[6.141, 8.973, 7.418], [8.891, 5.534, 12.448], [9.391, 1.949, 9.177], [10.166, 5.298, 6.371], [0.802, 7.694, 9.948], [6.963, 2.756, 8.53], [8.389, 3.175, 9.184], [2.251, 0.424, 13.493], [1.742, 6.793, 5.599], [4.412, 8.438, 10.436], [8.683, 5.002, 6.978], [8.658, 0.73, 11.281], [7.853, 4.424, 11.848], [1.568, 4.273, 14.845], [5.403, 3.307, 6.572], [3.148, 7.397, 7.776], [1.824, 9.548, 8.101], [3.17, 6.574, 6.372], [3.683, 3.306, 8.55], [4.172, 9.455, 9.167], [0.32, 5.224, 14.243], [6.637, 5.254, 11.17], [5.475, 7.258, 10.131], [3.056, 4.022, 9.91], [3.694, 0.928, 12.723], [0.199, 6.823, 6.122], [8.494, 9.266, 6.694], [4.538, 7.1, 5.643], [6.724, 8.22, 5.122], [2.382, 2.93, 10.872], [1.081, 6.202, 11.999], [7.877, 6.436, 6.756], [0.592, 8.653, 8.688], [2.068, 5.318, 9.702], [10.077, 9.801, 9.171], [9.01, 0.439, 9.693], [1.803, 6.658, 10.611], [5.065, 0.065, 12.697], [7.638, 0.006, 8.932], [6.141, 6.679, 16.628], [2.83, 5.158, 15.248], [3.407, 5.007, 6.623], [8.854, 4.558, 8.551], [2.427, 1.011, 14.995], [5.357, 8.448, 6.061], [7.539, 3.175, 12.88], [4.016, 9.436, 6.403], [0.924, 3.502, 16.09], [8.147, 7.855, 5.912], [7.968, 3.675, 6.292], [6.979, 1.038, 6.584], [7.304, 10.127, 7.405], [1.47, 2.797, 12.208], [5.476, 5.647, 10.076], [5.328, 9.977, 14.176], [4.506, 4.257, 7.539], [0.11, 7.644, 7.524], [5.345, 5.358, 8.452], [4.954, 9.297, 11.678], [3.329, 9.028, 7.851], [9.567, 7.525, 5.144], [6.842, 2.643, 6.92], [8.4, 3.494, 10.715], [6.261, 1.066, 12.257], [2.006, 9.38, 13.418], [7.846, 1.443, 12.563], [3.127, 7.546, 10.958], [2.206, 3.498, 13.499], [4.285, 4.736, 10.742], [10.475, 5.215, 12.658], [8.428, 0.908, 13.92], [1.15, 1.284, 12.591], [10.37, 3.542, 24.876], [3.623, 0.614, 19.494], [8.596, 6.108, 19.801], [10.368, 10.232, 23.35], [5.118, 9.114, 23.063], [6.803, 4.782, 21.223], [4.785, 8.141, 21.015], [5.118, 6.392, 22.864], [5.119, 3.862, 23.054], [6.866, 3.543, 24.873], [7.434, 2.427, 20.929], [8.618, 9.117, 23.058], [5.496, 2.943, 20.898], [6.868, 4.981, 23.344], [10.371, 6.348, 24.816], [10.366, 1.099, 24.827], [3.54, 8.998, 16.505], [1.617, 9.112, 23.059], [8.616, 3.683, 18.655], [2.853, 7.62, 20.844], [1.617, 7.64, 24.448], [1.588, 0.952, 20.033], [3.475, 7.86, 18.127], [8.619, 3.867, 23.062], [8.687, 8.874, 19.102], [6.512, 6.826, 15.079], [3.113, 4.794, 21.275], [6.856, 9.715, 18.731], [5.126, 1.141, 22.866], [8.618, 6.395, 22.861], [3.365, 8.788, 24.878], [3.586, 2.281, 20.735], [2.189, 9.366, 18.821], [5.383, 2.608, 16.154], [6.533, 5.86, 19.419], [1.618, 2.393, 24.452], [8.77, 7.974, 20.81], [5.118, 7.641, 24.45], [0.025, 4.914, 21.292], [5.622, 3.954, 19.191], [10.37, 4.979, 23.344], [3.369, 6.346, 24.82], [1.623, 6.39, 22.862], [10.366, 8.79, 24.875], [3.368, 10.226, 23.35], [1.508, 9.272, 20.671], [6.868, 6.349, 24.819], [6.869, 8.79, 24.876], [8.619, 1.147, 22.867], [1.58, 2.825, 20.925], [1.62, 3.86, 23.058], [6.429, 0.109, 17.004], [3.37, 3.54, 24.875], [3.369, 4.978, 23.345], [8.617, 7.645, 24.446], [5.12, 2.395, 24.449], [3.371, 1.098, 24.819], [8.705, 0.864, 20.648], [1.614, 1.14, 22.869], [4.831, 9.259, 19.25], [1.989, 6.506, 18.45], [6.868, 10.233, 23.351], [8.778, 4.048, 20.588], [10.137, 9.976, 21.264], [0.289, 7.586, 20.586], [8.619, 2.394, 24.453], [3.462, 9.942, 21.297], [10.047, 2.41, 20.857], [6.873, 1.1, 24.827], [1.424, 4.013, 19.366], [6.712, 7.9, 17.607], [1.673, 5.954, 20.462], [3.498, 7.582, 14.275], [6.813, 2.447, 17.873], [9.862, 5.606, 17.369], [0.636, 1.054, 17.156], [5.575, 1.339, 19.424], [6.716, 7.558, 20.721], [4.37, 0.508, 16.068], [4.714, 6.687, 19.48], [6.854, 5.393, 17.378], [7.173, 10.059, 21.089], [4.525, 6.551, 16.82], [7.712, 9.254, 15.044], [3.194, 1.376, 17.733], [0.151, 3.721, 12.042], [5.049, 3.8, 14.024], [3.435, 4.151, 17.688], [8.259, 0.867, 18.7]]}, "structure_after_r2SCAN": {"cell_angstrom": [10.5, 10.5, 30.0], "elements": "O O O O O O Si Si O Si Si O Si Si O O O Si O O O O O Si O Si O O O O O O Si O O Si Si Si O Si O O O O Si O O O Si O O Si Si Si O Si O O O Si O Si O O O Si O O O Si O O O Hf O Hf O O Hf O O O O O Hf Hf O O O O O O Hf O Hf O O O O Hf O O O O O O Hf Hf Hf Hf O O Hf O O O Hf Hf O O O Hf O O O Hf Hf Hf O Hf O O O Hf Hf O O Hf O O O O O Hf Ra Dy Ra Ra O O Dy O O O O Ra O O Ra Ra O", "tags": "01001011010111000000111110000110010111011001010100001110001000111111111121122112221212221211211211112221111212112222212221212222212112111211211111111111111111111", "positions_angstrom": [[6.141, 8.973, 7.418], [8.97, 5.429, 12.447], [9.391, 1.949, 9.177], [10.166, 5.298, 6.371], [0.812, 7.663, 9.921], [6.963, 2.756, 8.53], [8.391, 3.173, 9.193], [2.366, 0.262, 13.554], [1.742, 6.793, 5.599], [4.416, 8.414, 10.435], [8.683, 5.002, 6.978], [8.677, 0.715, 11.275], [7.867, 4.375, 11.884], [1.669, 4.167, 14.866], [5.403, 3.307, 6.572], [3.148, 7.397, 7.776], [1.824, 9.548, 8.101], [3.17, 6.574, 6.372], [3.683, 3.306, 8.55], [4.172, 9.455, 9.167], [0.407, 5.09, 14.248], [6.67, 5.245, 11.188], [5.496, 7.241, 10.118], [3.071, 3.983, 9.94], [3.81, 0.872, 12.853], [0.199, 6.823, 6.122], [8.494, 9.266, 6.694], [4.538, 7.1, 5.643], [6.724, 8.22, 5.122], [2.435, 2.858, 10.889], [1.082, 6.112, 11.97], [7.877, 6.436, 6.756], [0.592, 8.653, 8.688], [2.079, 5.273, 9.7], [10.077, 9.801, 9.171], [9.013, 0.44, 9.706], [1.802, 6.619, 10.61], [5.147, -0.029, 12.737], [7.638, 0.006, 8.932], [6.386, 6.389, 16.62], [2.956, 5.03, 15.209], [3.407, 5.007, 6.623], [8.854, 4.558, 8.551], [2.492, 0.762, 15.086], [5.357, 8.448, 6.061], [7.584, 3.111, 12.892], [4.016, 9.436, 6.403], [1.059, 3.398, 16.122], [8.147, 7.855, 5.912], [7.968, 3.675, 6.292], [6.979, 1.038, 6.584], [7.304, 10.127, 7.405], [1.54, 2.648, 12.247], [5.501, 5.627, 10.095], [5.467, 9.799, 14.16], [4.506, 4.257, 7.539], [0.11, 7.644, 7.524], [5.345, 5.358, 8.452], [4.987, 9.26, 11.657], [3.329, 9.028, 7.851], [9.567, 7.525, 5.144], [6.842, 2.643, 6.92], [8.393, 3.481, 10.713], [6.296, 1.013, 12.254], [2.238, 9.21, 13.368], [7.866, 1.384, 12.596], [3.139, 7.496, 10.91], [2.261, 3.334, 13.536], [4.311, 4.709, 10.745], [10.544, 5.072, 12.672], [8.433, 0.795, 13.925], [1.271, 1.119, 12.608], [10.575, 2.98, 24.966], [3.799, 0.133, 19.565], [8.799, 5.584, 19.944], [10.574, 9.671, 23.44], [5.324, 8.553, 23.153], [6.999, 4.216, 21.32], [5.009, 7.658, 21.073], [5.323, 5.831, 22.954], [5.324, 3.301, 23.144], [7.072, 2.982, 24.963], [7.647, 1.89, 21.025], [8.824, 8.556, 23.148], [5.706, 2.413, 20.94], [7.074, 4.42, 23.434], [10.576, 5.787, 24.906], [10.572, 0.538, 24.917], [3.777, 8.664, 16.581], [1.823, 8.551, 23.149], [8.768, 3.211, 18.723], [3.083, 7.089, 20.98], [1.823, 7.079, 24.538], [1.789, 0.462, 20.134], [3.718, 7.444, 18.144], [8.825, 3.306, 23.152], [8.772, 8.363, 19.228], [6.7, 6.45, 15.045], [3.275, 4.257, 21.354], [7.014, 9.339, 18.696], [5.332, 0.58, 22.956], [8.824, 5.833, 22.951], [3.571, 8.227, 24.968], [3.793, 1.766, 20.848], [2.434, 8.891, 18.941], [5.511, 2.282, 16.215], [6.735, 5.325, 19.544], [1.824, 1.832, 24.542], [8.941, 7.457, 20.912], [5.323, 7.08, 24.54], [0.272, 4.34, 21.375], [5.821, 3.455, 19.237], [10.576, 4.418, 23.434], [3.574, 5.784, 24.91], [1.828, 5.828, 22.952], [10.572, 8.228, 24.965], [3.574, 9.665, 23.44], [1.723, 8.751, 20.761], [7.073, 5.788, 24.909], [7.074, 8.229, 24.966], [8.825, 0.586, 22.957], [1.786, 2.35, 21.004], [1.826, 3.299, 23.148], [6.589, -0.133, 17.034], [3.575, 2.978, 24.965], [3.575, 4.417, 23.435], [8.823, 7.083, 24.536], [5.325, 1.834, 24.539], [3.576, 0.536, 24.909], [8.886, 0.319, 20.736], [1.82, 0.579, 22.959], [5.053, 8.786, 19.31], [2.23, 6.076, 18.545], [7.074, 9.671, 23.441], [8.993, 3.506, 20.648], [10.34, 9.44, 21.352], [0.497, 7.066, 20.666], [8.824, 1.833, 24.543], [3.677, 9.429, 21.385], [10.243, 1.863, 20.91], [7.078, 0.538, 24.917], [1.598, 3.458, 19.394], [6.911, 7.76, 17.373], [1.882, 5.462, 20.514], [3.831, 7.392, 14.287], [6.963, 1.981, 17.894], [10.018, 5.292, 17.524], [0.806, 1.068, 17.476], [5.798, 0.82, 19.512], [6.911, 6.973, 20.908], [4.473, 0.229, 16.107], [4.966, 6.243, 19.502], [7.143, 5.216, 17.503], [7.356, 9.527, 21.228], [4.785, 6.204, 16.842], [7.858, 9.001, 14.995], [3.407, 0.982, 17.854], [0.215, 3.574, 12.054], [5.077, 3.496, 14.064], [3.623, 3.811, 17.668], [8.473, 0.394, 18.778]]}, "notes_on_the_results": {"known_limit": "Where our DFT code holds a lanthanide's 4f shell in the core, it uses pslibrary's PAW files with an added f projector. That projector was set by agreement with VASP, so a repeat in VASP isn't wholly independent. "}, "run_times": ["melt and quench of 2 cells with the learned potential PET-MAD, 64 runs (161 atoms): 2,037 to 5,938 s each on 4 vCPUs (AMD EPYC, Intel Xeon).", "r²SCAN relaxation in our DFT code, 127 runs (161 atoms): 320 to 2,757 s each on 16 vCPUs (AMD EPYC, Intel Xeon).", "HSE06 single point in our DFT code, 4 runs (161 atoms): 553 to 1,303 s each on 16 vCPUs (AMD EPYC, Intel Xeon)."]}